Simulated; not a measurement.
{"formula": "EuMn2As2", "space_group": "P-3m1", "property": "orbital make-up of the electronic states", "method": {"name": "r²SCAN, with Löwdin's projections of the states", "program": "our DFT code", "known_error": "In our tests on 61 crystals, our DFT code and VASP agreed within 0.05 eV on a centre and 1 point on a share nine times in ten, but another choice of orbitals often changes a share by 10 to 60% of itself, and typically moves a centre by 0.1 eV, or by 0.3 for an early metal's d and 0.7 for a metal's p."}, "notes": ["Our DFT code projects the states on free atoms' orbitals, made orthogonal by Löwdin's method, and our own script averages over energy, so counts and shares are approximate.", "A shell's centre is the mean energy of the middle 80% of its filled states, over all its element's atoms, and its marks are the means around their 10% and 90% points. Its count includes its share of the bonds, so a formally empty shell has one too.", "Energies are from the Fermi level, and states are counted down to −12 eV, or −17 for Eu 5d, As 4s and As 4p. A shell may have gaps between its marks, so its centre is a mean and needn't be a level. Weight in a distant band can pull a mark far out, and the centre too.", "Densities of states are of both spins, and are converged to about 5%, except beside narrow peaks and in dips. Those at the Fermi level are averaged over about 0.1 eV, so beside a steep edge they take in its tail.", "The rest of the states lies in shells that aren't named, such as most elements' outer s, or in no orbital, as between the atoms. Most metals' empty p shells aren't projected on, so their neighbours' counts and shares take in part of that weight.", "The d shell of Eu is wide enough to take in part of the neighbours' states, so its weight in the filled states and at the Fermi level can be too high.", "These states are calculated without spin–orbit coupling, which would split Eu 4f.", "The remaining notes are on the crystal's structure and ground state.", "r²SCAN can make the volume of a compound of divalent Eu 5% too small.", "r²SCAN can give a metal moments that are too large, or that the real one lacks, and can choose the wrong order.", "r²SCAN's large moments on Mn made several metals' volumes over 5% too large in our tests."], "caution": "The crystal's structure or ground state is in some doubt; see the notes after the results.", "values": {"filled_shells": {"Eu 5d": {"electrons_per_atom": 1.6, "centre_eV": null, "lower_mark_eV": null, "upper_mark_eV": -1.3}, "Eu 4f": {"electrons_per_atom": 6.9, "centre_eV": -0.34, "lower_mark_eV": -0.4, "upper_mark_eV": -0.2}, "Mn 3d": {"electrons_per_atom": 5.5, "centre_eV": -3.78, "lower_mark_eV": -4.9, "upper_mark_eV": -1.9}, "As 4s": {"electrons_per_atom": 1.6, "centre_eV": -11.46, "lower_mark_eV": -11.9, "upper_mark_eV": -9.3}, "As 4p": {"electrons_per_atom": 4.2, "centre_eV": -3.36, "lower_mark_eV": -5.1, "upper_mark_eV": -1.6}}, "states_at_the_fermi_level_per_eV_per_atom": 0.16, "mean_states_per_eV_per_atom_in_ranges_from_the_fermi_level": {"−1.5 to 0 eV": 1.08, "−0.3 to 0 eV": 1.44, "0 to 0.3 eV": 0.24, "0 to 1.5 eV": 0.82}, "shares_at_the_fermi_level_percent": {"Eu 4f": 43, "Mn 3d": 26, "Eu 5d": 18, "As 4p": 8, "the rest": 5}, "states_at_the_fermi_level_per_eV_per_atom_of_its_element": {"Eu 5d": 0.14, "Eu 4f": 0.34, "Mn 3d": 0.1, "As 4s": 0.001, "As 4p": 0.033}}, "structure": {"cell": {"a": 4.256, "c": 7.079}, "sites": [["Eu", "1a", 0, 0, 0], ["Mn", "2d", "1/3", "2/3", 0.3804], ["As", "2d", "1/3", "2/3", 0.7361]], "relaxed_in": "r²SCAN", "starting_structure": "a measured one from the Crystallography Open Database"}, "ground_state": {"method": "r²SCAN", "program": "our DFT code", "energy_above_hull_meV_per_atom": 0, "magnetic_order": "ferrimagnetic", "kind_of_order_is_decided_in_this_method": false}, "notes_on_the_results": {"notes": ["Part of Eu 5d lies far down, among the s bands, which pull its lower mark down to −11.5 eV, and can pull its centre too, which comes out at −4.16 eV, so neither is given as a value.", "Within 1.5 eV of the Fermi level the density of states, per eV and atom and averaged over about 0.1 eV, is highest (5.95) at −0.35 eV. It stays above half of that from −0.42 to −0.23 eV. Within 1.5 eV of the Fermi level it is lowest (0.079) at −0.65 eV.", "The remaining notes are on the crystal's structure and ground state.", "The magnetic order is undecided, since the lowest states are too close to rank with confidence.", "In its magnetic order, a distortion shifts atoms by up to 0.02 Å, which is averaged out in the structure that is given.", "r²SCAN puts europium's filled 4f states too high, which often closes a gap, and then makes its magnetic order unreliable. In that functional the crystal's electrons nearly fill whole bands, so the real one may well be a semiconductor."]}, "run_times": {"this_property": ["Our DFT code, r²SCAN single point with density of states (5 atoms, 500 k-points, 3,240-point k-mesh for the density of states, spin-polarised): 41 s on 16 vCPUs (AMD EPYC)."]}}